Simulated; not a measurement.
{"material": "amorphous SiO₂/largely crystalline HfO₂ with an oxide layer of 75% Ho and 25% Ba", "family": "dipole layers between amorphous silica and largely crystalline hafnia", "design": {"dopant": "Ba", "codopant": "Ho", "share": 75}, "added_cations_1e14_per_cm2": {"Ba": 1.81, "Ho": 5.44}, "method": "Learned potentials made this structure. NEP89 quenched the two films, and PET-MAD relaxed them, and then, with every mass set to 25 u, melted the middle of the stack at 5000 K, held it at 3200 K for 4.5 ps, cooled it to 1400 K in 9 ps and then to 100 K, and relaxed it. r²SCAN in our DFT code at 500 eV (PAW, Γ point, dipole correction) then relaxed it for up to 12 steps, towards 0.12 eV/Å. Atoms tagged 0 stayed where the potentials put them, and those tagged 2 moved as one body. The undoped stacks' and crystalline oxides' values were calculated beforehand in our DFT code, with the same PAW files. A threshold shift is the vacuum step of a blank, which is the same stack with a layer of HfO₂, less this stack's. The learned potential is poor for open 4f shells, so it melted Y in place of Ho, and only the DFT relaxation tells the two apart. There Ho is trivalent, with its 4f electrons held in the core, so their levels are left out of the gap.", "check_against_measurements": "This method missed its check: for six elements, differences between mean shifts were 0.32 V off, where 0.25 was allowed and predicting no change gives 0.44. That supports a large change's direction, and not its size. The other quantities are unchecked. No measured shift was compared for Ba. No measured shift was compared for Ho.", "limits": "There is no silicon channel, gate metal or fixed charge, and the layer was put at the interface by hand. The potentials have no explicit long-range electrostatics. PET-MAD's energies favour large dipoles more than r²SCAN's do, so it probably exaggerates differences between layers. The slab's free faces can set its gap. The melt's height is fixed by an assumed volume for each oxide, which the added thickness mostly repeats.", "note": "This is one small glass. Its step scatters from glass to glass by 0.6 to 1.2 V, depending on the layer, so only the mean of many is a prediction. A state's shares are as our DFT code divides it among the atoms, and another division would give other shares.", "caution": "Some of these results are doubtful; see the notes after them.", "zero_of_the_shifts": "The blank only adds HfO₂ to HfO₂, which should shift nothing, yet its vacuum step lies 0.26 ± 0.05 V from that of the stack with no layer, for an unknown cause. So the zero of these shifts is unsure by about that much, and those from the blank were mostly more negative than the measured ones.", "threshold_shift_of_all_cells_V": {"mean": -0.553, "standard_error": 0.078, "cells": 128, "mean_from_the_stack_with_no_layer": -0.289}, "r2SCAN": {"vacuum_step_hafnia_less_silica_eV": -0.49, "slab_gap_eV": 3.96, "highest_filled_state_shares": {"Si": 0.0, "O": 0.92, "Hf": 0.08, "Ho": 0.0, "Ba": 0.0}, "lowest_empty_state_shares": {"Si": 0.04, "O": 0.5, "Hf": 0.33, "Ho": 0.05, "Ba": 0.07}, "threshold_shift_V": -0.131, "largest_force_left_eV_per_angstrom": 0.052, "dopants": {"Ba": {"effective_coordination_number": 4.47, "oxygen_bond_angstrom": 2.615, "share_of_its_oxygens_on_Si": 0.73, "share_of_its_oxygens_on_Hf": 0.36}, "Ho": {"effective_coordination_number": 5.56, "oxygen_bond_angstrom": 2.255, "share_of_its_oxygens_on_Si": 0.52, "share_of_its_oxygens_on_Hf": 0.48}}, "Si_O_Si_bridges": 40, "oxygens_on_one_Si": 16, "O_O_bonds": 0}, "structure_from_the_learned_potentials": {"cell_angstrom": [10.5, 10.5, 30.0], "elements": "Si O O Si Si O O O O Si O O O Si O Si O Si O O O O Si O Si Si Si Si O O Si O O O Si Si Si Si O O O O Si O O O Si O O O O O O O O Si O O O O O O O O O Si O Si O Si O Si O O O Hf O O Hf O Hf Hf Hf O O Hf Hf O Hf O O O Hf O Hf O O O O O Hf Hf O O Hf O Hf O O O O O O Hf Hf O O Hf O O O O O Hf O Hf O O O Hf O Hf O O O Hf Hf O O Hf O O O O Ho O O O O O Ho Ba O O Ho O O Ba Ho Ho O O Ho", "tags": "0111101011101010110111000111001100110100100001010011111111011110001000012122112121212112222112111121222122111121111221221211222222122112121121211111111111111111111", "positions_angstrom": [[6.169, 8.598, 8.79], [0.233, 10.064, 12.234], [10.235, 3.265, 10.083], [10.084, 8.569, 12.369], [8.336, 3.733, 15.807], [3.147, 6.063, 7.031], [3.491, 7.472, 14.026], [7.966, 6.501, 6.288], [5.4, 8.277, 10.191], [7.782, 8.663, 14.629], [8.826, 4.356, 14.356], [3.481, 0.656, 8.451], [6.636, 1.831, 13.392], [1.668, 5.991, 7.721], [8.74, 8.561, 13.286], [1.436, 3.488, 6.422], [2.654, 7.399, 11.508], [1.531, 0.312, 12.952], [7.749, 8.847, 8.982], [0.834, 5.094, 14.697], [4.895, 1.063, 10.512], [0.776, 7.775, 13.202], [9.06, 3.06, 6.768], [9.16, 4.525, 7.412], [2.323, 1.757, 8.639], [0.391, 4.094, 11.299], [5.214, 2.578, 13.62], [2.715, 6.121, 10.512], [2.502, 4.258, 5.409], [5.231, 5.897, 5.631], [8.453, 7.537, 9.769], [4.355, 2.826, 12.245], [0.892, 1.212, 9.16], [1.892, 6.64, 9.201], [5.654, 6.769, 10.839], [10.245, 4.518, 13.582], [6.396, 6.218, 6.775], [2.423, 7.991, 12.978], [6.425, 4.864, 7.712], [9.197, 1.808, 7.801], [6.392, 9.401, 14.201], [5.918, 7.503, 7.631], [6.14, 3.351, 7.135], [2.119, 2.193, 7.086], [5.834, 2.175, 8.205], [2.99, 2.695, 9.824], [3.899, 4.96, 6.059], [4.344, 5.871, 10.318], [10.445, 3.09, 5.828], [4.702, 3.563, 6.386], [3.488, 5.491, 15.701], [4.473, 1.63, 14.761], [1.852, 4.832, 11.032], [10.03, 5.303, 12.138], [5.777, 6.732, 12.406], [3.601, 1.949, 11.147], [5.648, 5.271, 17.309], [8.888, 0.948, 10.236], [7.493, 2.953, 6.253], [2.343, 1.215, 11.857], [7.209, 6.57, 10.257], [9.484, 8.069, 10.927], [1.178, 0.828, 14.418], [9.209, 6.753, 8.619], [0.376, 6.528, 6.801], [5.028, 0.92, 8.869], [2.675, 9.609, 13.165], [9.854, 1.72, 9.284], [5.696, 10.062, 8.369], [9.309, 6.097, 7.171], [1.32, 4.409, 7.782], [1.956, 4.928, 15.885], [7.275, 10.142, 22.773], [8.994, 2.071, 18.968], [2.021, 2.406, 24.539], [5.525, 3.778, 23.063], [3.656, 0.67, 18.787], [5.672, 0.169, 16.699], [3.777, 6.361, 24.166], [2.077, 8.792, 20.923], [2.025, 3.776, 23.066], [7.146, 7.52, 20.449], [9.024, 9.028, 23.066], [5.755, 1.052, 20.224], [5.527, 5.216, 24.59], [7.488, 2.003, 20.495], [0.341, 7.46, 20.453], [7.273, 7.616, 22.582], [0.277, 6.363, 24.166], [0.272, 7.615, 22.582], [9.024, 7.658, 24.539], [5.258, 7.618, 16.314], [2.067, 9.938, 19.049], [5.526, 10.466, 24.589], [1.793, 4.829, 19.316], [7.561, 5.905, 19.176], [9.196, 2.357, 15.931], [9.058, 3.624, 20.94], [2.022, 7.656, 24.541], [1.753, 0.95, 20.377], [2.024, 9.027, 23.067], [7.276, 6.363, 24.165], [3.769, 7.615, 22.583], [6.965, 8.254, 18.49], [0.275, 1.114, 24.164], [0.274, 10.141, 22.776], [0.024, 1.983, 20.443], [3.748, 8.474, 18.826], [5.546, 8.769, 20.863], [0.503, 3.368, 18.648], [0.271, 2.364, 22.58], [5.493, 6.239, 20.711], [2.764, 8.73, 16.413], [9.009, 4.186, 18.906], [3.528, 7.092, 17.194], [9.024, 10.466, 24.589], [3.768, 2.364, 22.58], [5.531, 4.698, 19.395], [0.276, 4.892, 22.776], [2.025, 10.465, 24.59], [2.144, 3.502, 20.815], [5.522, 2.408, 24.535], [2.006, 6.238, 20.794], [3.734, 7.341, 20.542], [2.027, 5.215, 24.591], [3.775, 1.114, 24.164], [9.022, 2.408, 24.535], [3.775, 4.891, 22.776], [5.522, 7.657, 24.538], [9.025, 3.778, 23.064], [7.039, 3.436, 19.024], [7.275, 1.114, 24.162], [3.774, 10.14, 22.776], [9.037, 0.832, 21.056], [2.244, 3.372, 16.206], [5.524, 9.028, 23.065], [3.781, 2.081, 20.306], [7.27, 2.367, 22.579], [5.332, 3.482, 20.983], [7.028, 6.673, 17.235], [9.026, 5.216, 24.589], [8.992, 8.262, 20.828], [7.276, 4.893, 22.774], [0.809, 8.285, 18.743], [0.726, 1.793, 16.342], [0.92, 0.184, 17.621], [8.571, 4.924, 16.925], [7.613, 7.17, 15.291], [8.55, 9.678, 15.626], [5.193, 4.065, 14.278], [4.603, 3.331, 16.421], [0.237, 8.405, 16.305], [10.382, 5.699, 19.52], [1.594, 5.852, 17.189], [4.328, 9.71, 15.189], [3.631, 5.912, 18.945], [4.004, 3.369, 18.71], [7.2, 0.031, 11.581], [5.256, 6.233, 14.359], [7.23, 0.98, 15.456], [6.847, 3.124, 15.999], [0.444, 3.248, 12.768], [5.481, 9.975, 18.759]]}, "structure_after_r2SCAN": {"cell_angstrom": [10.5, 10.5, 30.0], "elements": "Si O O Si Si O O O O Si O O O Si O Si O Si O O O O Si O Si Si Si Si O O Si O O O Si Si Si Si O O O O Si O O O Si O O O O O O O O Si O O O O O O O O O Si O Si O Si O Si O O O Hf O O Hf O Hf Hf Hf O O Hf Hf O Hf O O O Hf O Hf O O O O O Hf Hf O O Hf O Hf O O O O O O Hf Hf O O Hf O O O O O Hf O Hf O O O Hf O Hf O O O Hf Hf O O Hf O O O O Ho O O O O O Ho Ba O O Ho O O Ba Ho Ho O O Ho", "tags": "0111101011101010110111000111001100110100100001010011111111011110001000012122112121212112222112111121222122111121111221221211222222122112121121211111111111111111111", "positions_angstrom": [[6.169, 8.598, 8.79], [0.183, 10.05, 12.276], [10.203, 3.277, 10.0], [10.029, 8.556, 12.365], [8.221, 3.594, 15.666], [3.147, 6.063, 7.031], [3.382, 7.394, 14.044], [7.966, 6.501, 6.288], [5.377, 8.273, 10.174], [7.652, 8.594, 14.549], [8.702, 4.242, 14.219], [3.481, 0.656, 8.451], [6.64, 1.794, 13.304], [1.668, 5.991, 7.721], [8.657, 8.515, 13.234], [1.436, 3.488, 6.422], [2.618, 7.357, 11.514], [1.5, 0.285, 12.981], [7.749, 8.847, 8.982], [0.718, 4.996, 14.58], [4.88, 1.037, 10.509], [0.702, 7.73, 13.185], [9.06, 3.06, 6.768], [9.16, 4.525, 7.412], [2.323, 1.757, 8.639], [0.359, 4.07, 11.235], [5.229, 2.54, 13.553], [2.699, 6.095, 10.506], [2.502, 4.258, 5.409], [5.231, 5.897, 5.631], [8.441, 7.534, 9.764], [4.318, 2.803, 12.22], [0.892, 1.212, 9.16], [1.892, 6.64, 9.201], [5.625, 6.769, 10.828], [10.131, 4.419, 13.478], [6.396, 6.218, 6.775], [2.346, 7.938, 12.979], [6.425, 4.864, 7.712], [9.197, 1.808, 7.801], [6.267, 9.325, 14.106], [5.918, 7.503, 7.631], [6.14, 3.351, 7.135], [2.119, 2.193, 7.086], [5.834, 2.175, 8.205], [2.976, 2.683, 9.832], [3.899, 4.96, 6.059], [4.325, 5.857, 10.297], [10.445, 3.09, 5.828], [4.702, 3.563, 6.386], [3.391, 5.324, 15.57], [4.524, 1.567, 14.701], [1.827, 4.803, 11.0], [9.962, 5.249, 12.052], [5.71, 6.747, 12.392], [3.572, 1.905, 11.144], [5.561, 5.102, 17.174], [8.906, 0.929, 10.233], [7.493, 2.953, 6.253], [2.33, 1.152, 11.86], [7.19, 6.576, 10.256], [9.48, 8.062, 10.906], [1.179, 0.797, 14.452], [9.209, 6.753, 8.619], [0.376, 6.528, 6.801], [5.028, 0.92, 8.869], [2.618, 9.548, 13.164], [9.854, 1.72, 9.284], [5.696, 10.062, 8.369], [9.309, 6.097, 7.171], [1.32, 4.409, 7.782], [1.847, 4.791, 15.748], [7.156, 9.904, 22.619], [8.894, 1.895, 18.786], [1.903, 2.169, 24.384], [5.407, 3.54, 22.909], [3.531, 0.465, 18.652], [5.552, -0.027, 16.621], [3.658, 6.124, 24.012], [1.958, 8.566, 20.772], [1.906, 3.539, 22.911], [7.035, 7.312, 20.311], [8.906, 8.79, 22.912], [5.648, 0.851, 20.062], [5.409, 4.978, 24.435], [7.387, 1.797, 20.334], [0.238, 7.227, 20.304], [7.155, 7.378, 22.427], [0.158, 6.125, 24.012], [0.153, 7.377, 22.427], [8.906, 7.42, 24.385], [5.108, 7.473, 16.228], [1.947, 9.735, 18.924], [5.408, 10.228, 24.434], [1.717, 4.618, 19.161], [7.472, 5.712, 19.046], [9.092, 2.232, 15.788], [8.961, 3.402, 20.783], [1.903, 7.418, 24.387], [1.654, 0.73, 20.272], [1.905, 8.789, 22.913], [7.158, 6.125, 24.011], [3.651, 7.377, 22.428], [6.843, 8.068, 18.376], [0.156, 0.876, 24.009], [0.156, 9.903, 22.621], [-0.078, 1.764, 20.275], [3.642, 8.286, 18.706], [5.421, 8.551, 20.722], [0.42, 3.153, 18.447], [0.152, 2.127, 22.425], [5.38, 6.024, 20.563], [2.625, 8.68, 16.367], [8.901, 3.996, 18.762], [3.346, 6.982, 17.07], [8.906, 10.228, 24.435], [3.65, 2.127, 22.426], [5.416, 4.495, 19.251], [0.158, 4.654, 22.622], [1.907, 10.227, 24.436], [2.016, 3.281, 20.648], [5.404, 2.17, 24.38], [1.907, 6.007, 20.644], [3.627, 7.126, 20.401], [1.909, 4.977, 24.436], [3.657, 0.876, 24.01], [8.904, 2.17, 24.381], [3.657, 4.653, 22.621], [5.404, 7.42, 24.383], [8.907, 3.541, 22.909], [6.939, 3.251, 18.896], [7.157, 0.876, 24.008], [3.656, 9.903, 22.622], [8.933, 0.606, 20.854], [2.123, 3.242, 16.095], [5.406, 8.791, 22.91], [3.666, 1.872, 20.157], [7.152, 2.129, 22.424], [5.202, 3.269, 20.825], [6.931, 6.503, 17.124], [8.908, 4.978, 24.435], [8.889, 8.026, 20.678], [7.157, 4.656, 22.619], [0.722, 8.052, 18.595], [0.568, 1.72, 16.412], [0.705, 0.037, 17.612], [8.465, 4.788, 16.783], [7.487, 7.094, 15.192], [8.396, 9.614, 15.556], [5.207, 4.03, 14.194], [4.478, 3.29, 16.276], [0.072, 8.336, 16.21], [10.293, 5.47, 19.37], [1.474, 5.735, 17.032], [4.224, 9.589, 15.144], [3.522, 5.731, 18.774], [3.881, 3.187, 18.557], [7.204, 0.011, 11.57], [5.159, 6.167, 14.31], [7.041, 0.872, 15.384], [6.741, 2.99, 15.917], [0.365, 3.173, 12.659], [5.35, 9.761, 18.65]]}, "notes_on_the_results": {"known_limit": "Where our DFT code holds a lanthanide's 4f shell in the core, it uses pslibrary's PAW files with an added f projector. That projector was set by agreement with VASP, so a repeat in VASP isn't wholly independent. "}, "run_times": ["melt and quench of 2 cells with the learned potential PET-MAD, 64 runs (163 atoms): 2,783 to 5,676 s each on 4 vCPUs (AMD EPYC, Intel Xeon).", "r²SCAN relaxation in our DFT code, 128 runs (163 atoms): 131 to 1,271 s each on 16 vCPUs (AMD EPYC, Intel Xeon).", "HSE06 single point in our DFT code, 4 runs (163 atoms): 660 to 1,453 s each on 16 vCPUs (Intel Xeon)."]}